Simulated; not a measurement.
{"material": "amorphous SiO₂/largely crystalline HfO₂ with an oxide layer of 50% Dy and 50% Lu", "family": "dipole layers between amorphous silica and largely crystalline hafnia", "design": {"dopant": "Lu", "codopant": "Dy", "share": 50}, "added_cations_1e14_per_cm2": {"Dy": 3.63, "Lu": 3.63}, "method": "Learned potentials made this structure. NEP89 quenched the two films, and PET-MAD relaxed them, and then, with every mass set to 25 u, melted the middle of the stack at 5000 K, held it at 3200 K for 4.5 ps, cooled it to 1400 K in 9 ps and then to 100 K, and relaxed it. r²SCAN in our DFT code at 500 eV (PAW, Γ point, dipole correction) then relaxed it for up to 12 steps, towards 0.12 eV/Å. Atoms tagged 0 stayed where the potentials put them, and those tagged 2 moved as one body. The undoped stacks' and crystalline oxides' values were calculated beforehand in our DFT code, with the same PAW files. A threshold shift is the vacuum step of a blank, which is the same stack with a layer of HfO₂, less this stack's. The learned potential is poor for open 4f shells, so it melted Y in place of Dy, and only the DFT relaxation tells the two apart. There Dy is trivalent, with its 4f electrons held in the core, so their levels are left out of the gap.", "check_against_measurements": "This method missed its check: for six elements, differences between mean shifts were 0.32 V off, where 0.25 was allowed and predicting no change gives 0.44. That supports a large change's direction, and not its size. The other quantities are unchecked. Measured with Dy alone, in other stacks: about −0.25 V from a 1 nm cap, of which an unknown share reached the interface (Van Elshocht et al., Journal of Vacuum Science and Technology B 27, 209, 2009). No measured shift was compared for Lu.", "limits": "There is no silicon channel, gate metal or fixed charge, and the layer was put at the interface by hand. The potentials have no explicit long-range electrostatics. PET-MAD's energies favour large dipoles more than r²SCAN's do, so it probably exaggerates differences between layers. The slab's free faces can set its gap. The melt's height is fixed by an assumed volume for each oxide, which the added thickness mostly repeats.", "note": "This is one small glass. Its step scatters from glass to glass by 0.6 to 1.2 V, depending on the layer, so only the mean of many is a prediction. A state's shares are as our DFT code divides it among the atoms, and another division would give other shares.", "caution": "Some of these results are doubtful; see the notes after them.", "zero_of_the_shifts": "The blank only adds HfO₂ to HfO₂, which should shift nothing, yet its vacuum step lies 0.26 ± 0.05 V from that of the stack with no layer, for an unknown cause. So the zero of these shifts is unsure by about that much, and those from the blank were mostly more negative than the measured ones.", "threshold_shift_of_all_cells_V": {"mean": -0.386, "standard_error": 0.072, "cells": 128, "mean_from_the_stack_with_no_layer": -0.121}, "r2SCAN": {"vacuum_step_hafnia_less_silica_eV": -0.315, "slab_gap_eV": 3.842, "highest_filled_state_shares": {"O": 0.96, "Si": 0.0, "Hf": 0.04, "Lu": 0.0, "Dy": 0.0}, "lowest_empty_state_shares": {"O": 0.54, "Si": 0.02, "Hf": 0.39, "Lu": 0.02, "Dy": 0.03}, "threshold_shift_V": -0.914, "largest_force_left_eV_per_angstrom": 0.081, "dopants": {"Dy": {"effective_coordination_number": 4.98, "oxygen_bond_angstrom": 2.271, "share_of_its_oxygens_on_Si": 0.61, "share_of_its_oxygens_on_Hf": 0.33}, "Lu": {"effective_coordination_number": 5.33, "oxygen_bond_angstrom": 2.219, "share_of_its_oxygens_on_Si": 0.56, "share_of_its_oxygens_on_Hf": 0.39}}, "Si_O_Si_bridges": 40, "oxygens_on_one_Si": 16, "O_O_bonds": 0}, "structure_from_the_learned_potentials": {"cell_angstrom": [10.5, 10.5, 29.0], "elements": "O Si O O Si Si O O O O O Si O Si O Si O O Si O O O O Si Si O Si O Si O Si O O O Si Si O O Si O O O Si O Si O Si Si Si O O O Si Si O O O Si O O O O O O O Si O O O O O O O O O Hf Hf O O O O O O O O Hf O O O O O O O Hf O O O O O O Hf Hf O O O O Hf O Hf Hf O O O Hf Hf O O O O Hf O O O Hf O Hf O O O Hf Hf Hf O Hf O Hf O Hf Hf Hf Hf O O Hf O O Lu Lu O O O Lu Lu O Dy O O Dy O O O Dy O Dy", "tags": "10000011001001100010110110111100101010111001000100110000111000100000101021221112222212211222121221111221111112211112122111212222222222111122111111111111111111111111", "positions_angstrom": [[8.512, 9.139, 9.49], [5.124, 1.172, 6.132], [5.323, 3.706, 8.47], [8.865, 1.651, 5.835], [7.66, 2.62, 6.354], [10.136, 1.412, 6.805], [2.386, 6.757, 16.326], [3.733, 0.682, 10.262], [8.237, 4.099, 6.102], [4.528, 6.225, 8.476], [0.918, 7.797, 12.232], [8.641, 9.618, 7.962], [7.549, 8.554, 5.11], [4.956, 1.794, 14.307], [2.134, 0.888, 12.501], [0.167, 6.698, 8.496], [8.772, 8.165, 7.26], [3.753, 8.69, 8.937], [2.883, 10.087, 9.36], [9.89, 0.076, 7.684], [7.222, 10.46, 11.058], [5.622, 0.416, 14.89], [0.75, 8.021, 7.7], [0.193, 6.548, 11.527], [3.595, 0.524, 11.9], [2.434, 0.303, 7.996], [7.277, 8.899, 10.538], [7.441, 8.03, 11.854], [2.069, 4.093, 10.906], [3.276, 4.355, 9.846], [5.025, 7.752, 8.521], [9.002, 6.321, 5.292], [6.385, 2.248, 10.23], [10.246, 2.674, 7.834], [8.688, 0.626, 11.451], [6.013, 2.256, 8.667], [7.098, 5.999, 13.833], [3.163, 4.462, 7.073], [10.008, 2.648, 9.518], [1.507, 5.623, 11.192], [1.727, 9.307, 16.929], [3.552, 1.296, 5.752], [1.809, 5.321, 6.77], [3.933, 9.44, 12.186], [9.44, 5.14, 6.32], [1.423, 5.681, 8.324], [2.34, 0.419, 6.386], [7.535, 3.113, 11.002], [8.935, 7.883, 5.652], [7.305, 10.165, 7.238], [1.821, 9.425, 10.331], [9.603, 1.186, 10.165], [4.047, 4.688, 8.465], [1.264, 8.144, 6.151], [5.156, 1.198, 7.77], [0.493, 4.634, 6.05], [6.09, 8.155, 9.672], [2.727, 8.367, 16.053], [9.438, 10.089, 12.411], [9.471, 5.82, 7.798], [0.996, 1.225, 5.98], [10.416, 8.448, 5.247], [9.563, 6.028, 12.544], [2.024, 6.709, 5.904], [6.22, 2.295, 5.642], [6.49, 9.203, 6.189], [7.465, 2.416, 7.958], [5.609, 8.139, 7.045], [10.218, 6.946, 10.016], [2.268, 9.375, 5.864], [0.876, 3.204, 10.227], [5.518, 10.246, 5.455], [4.453, 5.047, 23.84], [3.517, 1.953, 15.182], [6.938, 10.296, 22.072], [8.413, 3.296, 23.459], [9.606, 7.919, 19.145], [5.639, 8.484, 20.249], [7.818, 7.123, 19.003], [1.688, 3.293, 22.073], [4.455, 8.545, 23.836], [6.935, 3.297, 22.076], [9.66, 3.305, 21.872], [4.456, 1.546, 23.837], [3.316, 0.762, 18.54], [5.823, 5.047, 22.366], [4.413, 10.298, 21.879], [2.567, 3.219, 19.158], [4.632, 1.457, 12.732], [1.688, 6.793, 22.075], [2.013, 1.541, 23.887], [9.708, 1.548, 23.825], [7.026, 8.244, 15.26], [0.574, 5.044, 22.358], [0.114, 3.925, 14.483], [7.267, 8.547, 23.888], [2.012, 5.041, 23.888], [0.723, 1.326, 20.138], [4.591, 3.502, 17.681], [5.756, 4.864, 20.214], [4.541, 3.305, 19.709], [0.577, 8.542, 22.356], [4.409, 6.798, 21.881], [3.637, 6.154, 18.88], [0.657, 8.532, 20.268], [5.808, 3.146, 14.323], [5.933, 6.695, 19.434], [1.09, 1.264, 17.367], [6.599, 9.979, 16.322], [0.578, 1.542, 22.355], [7.268, 1.545, 23.886], [2.959, 8.913, 19.51], [10.326, 3.827, 18.013], [1.445, 10.291, 18.906], [3.863, 5.423, 16.895], [2.013, 8.544, 23.887], [9.983, 9.59, 18.193], [6.937, 6.796, 22.077], [1.69, 10.294, 22.07], [6.863, 6.312, 15.821], [10.089, 8.817, 14.842], [5.804, 6.128, 17.528], [9.706, 5.048, 23.832], [0.637, 3.306, 19.632], [9.708, 8.545, 23.828], [8.414, 6.794, 23.46], [4.408, 3.302, 21.882], [9.66, 6.797, 21.871], [7.266, 5.046, 23.89], [3.158, 3.292, 23.466], [8.414, 10.295, 23.457], [5.825, 1.546, 22.365], [9.664, 10.297, 21.871], [3.16, 10.292, 23.463], [8.356, 0.266, 16.221], [2.85, 2.26, 17.181], [1.023, 5.178, 20.316], [2.026, 6.927, 19.765], [3.16, 6.792, 23.466], [5.826, 8.547, 22.365], [4.67, 10.175, 19.632], [8.264, 2.106, 12.127], [8.651, 5.467, 15.808], [10.301, 10.326, 16.16], [5.396, 1.588, 20.175], [0.57, 0.868, 14.661], [0.938, 9.747, 13.234], [8.631, 7.884, 13.51], [4.285, 6.73, 12.536], [2.335, 4.089, 16.409], [2.636, 3.618, 12.318], [1.692, 2.556, 13.963], [5.322, 4.944, 13.131], [0.494, 6.794, 18.35], [0.318, 5.143, 16.44], [4.36, 8.528, 16.183], [6.969, 4.308, 11.875], [2.914, 7.667, 11.154], [8.769, 3.606, 10.023], [2.556, 8.719, 14.455], [4.934, 5.737, 15.192], [4.705, 8.347, 13.929], [5.948, 10.121, 18.119], [8.644, 4.334, 13.707]]}, "structure_after_r2SCAN": {"cell_angstrom": [10.5, 10.5, 29.0], "elements": "O Si O O Si Si O O O O O Si O Si O Si O O Si O O O O Si Si O Si O Si O Si O O O Si Si O O Si O O O Si O Si O Si Si Si O O O Si Si O O O Si O O O O O O O Si O O O O O O O O O Hf Hf O O O O O O O O Hf O O O O O O O Hf O O O O O O Hf Hf O O O O Hf O Hf Hf O O O Hf Hf O O O O Hf O O O Hf O Hf O O O Hf Hf Hf O Hf O Hf O Hf Hf Hf Hf O O Hf O O Lu Lu O O O Lu Lu O Dy O O Dy O O O Dy O Dy", "tags": "10000011001001100010110110111100101010111001000100110000111000100000101021221112222212211222121221111221111112211112122111212222222222111122111111111111111111111111", "positions_angstrom": [[8.498, 9.107, 9.486], [5.124, 1.172, 6.132], [5.323, 3.706, 8.47], [8.865, 1.651, 5.835], [7.66, 2.62, 6.354], [10.136, 1.412, 6.805], [2.493, 6.603, 16.15], [3.781, 0.684, 10.182], [8.237, 4.099, 6.102], [4.528, 6.225, 8.476], [0.961, 7.746, 12.183], [8.641, 9.618, 7.962], [7.549, 8.554, 5.11], [5.095, 1.693, 14.153], [2.248, 0.903, 12.432], [0.167, 6.698, 8.496], [8.772, 8.165, 7.26], [3.753, 8.69, 8.937], [2.886, 10.085, 9.354], [9.89, 0.076, 7.684], [7.25, 10.505, 10.992], [5.785, 0.295, 14.654], [0.75, 8.021, 7.7], [0.2, 6.516, 11.504], [3.686, 0.503, 11.815], [2.434, 0.303, 7.996], [7.242, 8.928, 10.538], [7.267, 8.145, 11.926], [2.115, 4.062, 10.911], [3.289, 4.371, 9.839], [5.025, 7.752, 8.521], [9.002, 6.321, 5.292], [6.405, 2.232, 10.216], [10.246, 2.674, 7.834], [8.73, 0.604, 11.417], [6.013, 2.256, 8.667], [7.072, 5.966, 13.701], [3.163, 4.462, 7.073], [10.068, 2.618, 9.519], [1.471, 5.548, 11.177], [1.856, 9.165, 16.722], [3.552, 1.296, 5.752], [1.809, 5.321, 6.77], [4.006, 9.405, 12.053], [9.44, 5.14, 6.32], [1.423, 5.681, 8.324], [2.34, 0.419, 6.386], [7.58, 3.078, 10.958], [8.935, 7.883, 5.652], [7.305, 10.165, 7.238], [1.827, 9.443, 10.341], [9.664, 1.154, 10.147], [4.047, 4.688, 8.465], [1.264, 8.144, 6.151], [5.156, 1.198, 7.77], [0.493, 4.634, 6.05], [6.09, 8.157, 9.658], [2.849, 8.212, 15.842], [9.463, 10.027, 12.345], [9.471, 5.82, 7.798], [0.996, 1.225, 5.98], [10.416, 8.448, 5.247], [9.523, 6.051, 12.477], [2.024, 6.709, 5.904], [6.22, 2.295, 5.642], [6.49, 9.203, 6.189], [7.465, 2.416, 7.958], [5.609, 8.139, 7.045], [10.226, 6.952, 10.006], [2.268, 9.375, 5.864], [0.951, 3.133, 10.232], [5.518, 10.246, 5.455], [4.6, 4.809, 23.554], [3.667, 1.759, 15.02], [7.084, 10.058, 21.786], [8.559, 3.058, 23.173], [9.664, 7.719, 18.899], [5.776, 8.261, 19.972], [7.87, 6.932, 18.624], [1.834, 3.055, 21.787], [4.602, 8.307, 23.55], [7.081, 3.059, 21.79], [9.807, 3.066, 21.586], [4.602, 1.308, 23.551], [3.411, 0.534, 18.324], [5.969, 4.809, 22.08], [4.56, 10.06, 21.593], [2.655, 3.004, 18.895], [4.774, 1.426, 12.57], [1.834, 6.555, 21.789], [2.16, 1.303, 23.601], [9.854, 1.31, 23.539], [7.178, 8.165, 15.156], [0.721, 4.805, 22.072], [0.151, 3.912, 14.245], [7.414, 8.309, 23.602], [2.159, 4.802, 23.602], [0.842, 1.104, 19.907], [4.657, 3.26, 17.419], [5.904, 4.611, 19.936], [4.654, 3.08, 19.449], [0.724, 8.304, 22.07], [4.556, 6.56, 21.595], [3.705, 5.865, 18.666], [0.766, 8.306, 19.989], [5.924, 3.061, 14.205], [6.013, 6.455, 19.19], [1.143, 1.104, 17.254], [6.742, 9.912, 16.134], [0.724, 1.304, 22.069], [7.415, 1.307, 23.6], [3.084, 8.654, 19.261], [10.4, 3.65, 17.728], [1.556, 10.042, 18.72], [3.917, 5.181, 16.664], [2.16, 8.306, 23.601], [10.067, 9.385, 17.975], [7.083, 6.558, 21.791], [1.837, 10.055, 21.784], [6.911, 6.224, 15.67], [10.201, 8.777, 14.712], [5.824, 5.858, 17.316], [9.853, 4.81, 23.546], [0.706, 3.064, 19.333], [9.854, 8.306, 23.542], [8.56, 6.556, 23.174], [4.554, 3.063, 21.596], [9.807, 6.559, 21.585], [7.412, 4.808, 23.604], [3.305, 3.054, 23.18], [8.56, 10.056, 23.171], [5.972, 1.307, 22.079], [9.81, 10.058, 21.585], [3.307, 10.054, 23.177], [8.464, 0.247, 16.074], [2.94, 2.025, 16.985], [1.114, 4.935, 20.021], [2.093, 6.685, 19.485], [3.306, 6.554, 23.18], [5.972, 8.308, 22.079], [4.782, 9.947, 19.392], [8.317, 2.086, 12.093], [8.697, 5.382, 15.626], [10.392, 10.273, 16.029], [5.513, 1.372, 19.905], [0.684, 0.847, 14.554], [1.047, 9.73, 13.117], [8.684, 7.914, 13.441], [4.333, 6.667, 12.368], [2.373, 3.838, 16.073], [2.791, 3.642, 12.295], [1.79, 2.577, 13.94], [5.283, 4.844, 12.988], [0.53, 6.592, 18.083], [0.386, 5.031, 16.219], [4.486, 8.383, 15.963], [7.011, 4.29, 11.786], [2.921, 7.625, 11.089], [8.832, 3.575, 10.004], [2.678, 8.582, 14.248], [4.955, 5.616, 15.005], [4.884, 8.276, 13.721], [6.088, 9.972, 17.916], [8.627, 4.301, 13.6]]}, "notes_on_the_results": {"known_limit": "Where our DFT code holds a lanthanide's 4f shell in the core, it uses pslibrary's PAW files with an added f projector. That projector was set by agreement with VASP, so a repeat in VASP isn't wholly independent. "}, "run_times": ["melt and quench of 2 cells with the learned potential PET-MAD, 64 runs (164 atoms): 3,044 to 5,144 s each on 4 vCPUs (AMD EPYC).", "r²SCAN relaxation in our DFT code, 128 runs (164 atoms): 127 to 1,263 s each on 16 vCPUs (AMD EPYC, Intel Xeon).", "HSE06 single point in our DFT code, 4 runs (164 atoms): 567 to 900 s each on 16 vCPUs (AMD EPYC)."]}